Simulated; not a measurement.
{"formula": "Sc4CBiSb", "space_group": "Cmcm", "property": "relaxed structure and formation energy", "method": {"name": "r²SCAN", "program": "our DFT code", "known_error": "On compounds other than oxides and halides in our tests, it missed measured formation enthalpies by 0.06 eV per atom and volumes by 1.6% on average. Its competing phases and elements may have used any of our builds. Put on one zero, their energies agreed within 0.13 meV per atom in nine of ten, but about one magnetic run in fifty ended in another state."}, "notes": ["A learned potential took the relaxation's first steps, and DFT finished it. No distortion of lower symmetry was looked for, except any that an order of spins or orbitals brings, so the crystal may be unstable against one.", "The values with spin–orbit coupling rest on a further run, with no atom moved and the spins started along c. All the others leave it out. In our tests on six compounds, our DFT code and VASP differed by 0.01 eV per atom on average in the coupling's effect on the formation energy.", "The hull is built from a list of measured and predicted phases of these elements, in the same method. Most of those were relaxed by a learned potential and then loosely by DFT, which in a few left the potential's cell as it was.", "In our tests the cohesive energies of 22 transition metals missed by 0.4 eV per atom on average, and a compound carries its elements' errors in proportion.", "Without spin–orbit coupling, which lowers free atoms of Tl, Pb, Bi and Po, the cohesive energy is too high.", "The states at the Fermi level are averaged over about 0.1 eV.", "A label such as Sc1 counts that element's sites, in the structure's order.", "Our list of phases has no other structure of this formula, so none was compared."], "caution": "Some of these results are doubtful; see the notes after them.", "values": {"formation_energy_eV_per_atom": -0.909, "energy_above_hull_meV_per_atom": 2, "cohesive_energy_eV_per_atom": 4.99, "band_gap_eV": 0.0, "states_at_fermi_level_per_eV_per_atom": 0.72, "unenhanced_sommerfeld_coefficient_mJ_per_K2_per_mol_of_atoms": 1.69, "density_g_per_cm3": 5.79, "volume_Å3_per_atom": 21.4, "magnetic_order": "ferromagnetic", "kind_of_order_is_decided_in_this_method": false, "net_moment_μB_per_formula_unit": 1.18, "formation_energy_with_spin_orbit_eV_per_atom": -0.896, "band_gap_with_spin_orbit_eV": 0.0, "states_at_fermi_level_with_spin_orbit_per_eV_per_atom": 0.71, "dimensions_of_bonding": 3, "is_polar": false, "nearest_neighbours_Å": {"Sc–C": 2.24, "Sc–Bi": 3.03, "Sc–Sb": 3.04}, "neighbours": {"Sc1": "1 C at 2.28 Å, 3 Sb (1 at 3.04 and 2 at 3.17 Å), 2 Bi at 3.16 Å and 4 Sc at 3.21 Å", "Sc2": "1 C at 2.26 Å, 3 Bi (1 at 3.03 and 2 at 3.16 Å), 2 Sb at 3.16 Å and 4 Sc at 3.17 Å", "Sc3": "2 C at 2.24 Å (180° apart), 2 Sb at 3.10 Å, 2 Bi at 3.15 Å and 8 Sc (4 at 3.16, 2 at 3.17 and 2 at 3.21 Å)", "C": "6 Sc (4 at 2.24, 1 at 2.26 and 1 at 2.28 Å) [CSc₆ octahedron]", "Bi": "9 Sc (1 at 3.03, 4 at 3.15 and 4 at 3.16 Å)", "Sb": "9 Sc at 3.04 to 3.17 Å"}, "lowest_mixture_of_other_formulas": [{"formula": "Sc4CBi2", "space_group": "I4/mmm", "share_of_atoms": 0.5, "formation_energy_eV_per_atom": -0.828, "structure_is_from": "OQMD"}, {"formula": "Sc4CSb2", "space_group": "I4/mmm", "share_of_atoms": 0.5, "formation_energy_eV_per_atom": -0.993, "structure_is_from": "OQMD"}], "energy_above_that_mixture_meV_per_atom": 2}, "structure": {"cell": {"a": 6.325, "b": 14.975, "c": 6.326}, "sites": [["Sc", "4c", 0, 0.0966, 0.25], ["Sc", "4c", 0, 0.4001, 0.25], ["Sc", "8d", 0.25, 0.25, 0], ["C", "4c", 0, 0.2489, 0.25], ["Bi", "4c", 0, 0.6023, 0.25], ["Sb", "4c", 0, 0.8938, 0.25]], "relaxed_in": "r²SCAN", "before_relaxation": {"source": "a calculated one from the Alexandria database", "space_group": "Cmcm", "cell": {"a": 6.358, "b": 14.995, "c": 6.359}, "sites": [["Sc", "4c", 0, 0.0975, 0.25], ["Sc", "4c", 0, 0.3988, 0.25], ["Sc", "8d", 0.25, 0.25, 0], ["C", "4c", 0, 0.2487, 0.25], ["Bi", "4c", 0, 0.6013, 0.25], ["Sb", "4c", 0, 0.8942, 0.25]]}}, "notes_on_the_results": {"notes": ["The formation energy is relative to hcp Sc (ferromagnetic in r²SCAN, unlike the real metal; the moments lower that metal by about 40 meV per Sc atom), graphite, rhombohedral Bi and rhombohedral Sb.", "The magnetic order is undecided, since the lowest states are too close to rank with confidence. DFT often gives a metal weak moments that the real one lacks, so this one's may not be real."]}, "run_times": {"relaxation_and_ground_state": ["The learned potential PET-MAD, first guess at the structure, which DFT may not use (14 atoms): 11 s on 4 vCPUs (AMD EPYC).", "Our DFT code, r²SCAN single point, 2 runs (14 atoms): 12 s (120 k-points, light settings) and 19 s (36 k-points, spin-polarised) on 4 vCPUs (AMD EPYC).", "Our DFT code, r²SCAN single point, 25 runs: from 10 s (14 atoms, 144 k-points, spin-polarised, light settings) to 2.0 min (28 atoms, 72 k-points, spin-polarised, light settings) on 16 vCPUs (AMD EPYC), summing to 17 min.", "Our DFT code, r²SCAN relaxation, 2 runs (14 atoms, 144 k-points, 5 steps): 16 s and 20 s (spin-polarised) on 16 vCPUs (AMD EPYC).", "Our DFT code, r²SCAN single point with band energies (14 atoms, 288 k-points, bands at 166 k-points, spin-polarised): 32 s on 16 vCPUs (AMD EPYC).", "Our DFT code, r²SCAN single point with density of states (14 atoms, 72 k-points, 576-point k-mesh for the density of states, spin-polarised): 25 s on 16 vCPUs (AMD EPYC).", "Our DFT code, r²SCAN+SOC single point with density of states (14 atoms, 72 k-points, 576-point k-mesh for the density of states): 95 s on 16 vCPUs (AMD EPYC).", "Together these used 5.4 vCPU-hours."]}}